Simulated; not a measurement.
{"step": "cyclo[CH2CH2CH2CH2CH2CH]* → cyclo[CH2CH2CH2CH2CHCH]* + H*", "face": "Ir(100)", "about": "Part of a network of reactions for the thermal atomic layer deposition of Ir on itself. The slab was cut from the crystal at rev-vdW-DF2's lattice (a = 3.859 Å), and is 7.7 Å thick, with its lowest 60% of atoms held. In rev-vdW-DF2 its surface energy is 22% above that of the lowest face that was tried, (111). In rev-vdW-DF2's tests of this slab with Cl, CO and an adatom, a finer k-mesh than the energies' moved an energy of adsorption by up to 0.009 eV (0.5%), a wider cell (where the site was the same) by 0.02 eV (0.9%), and more held layers by 0.06 eV (3.3%), where the percentages are of those energies' mean size. This face is as it was cut. A real clean Ir(100) takes on a denser, nearly hexagonal top layer, which many adsorbates undo, and which wasn't calculated.", "method": "Plane-wave PAW DFT in our DFT code. rev-vdW-DF2 made the structures and vibrations, from starts that learned potentials proposed, and r²SCAN+rVV10, optB88-vdW and RPBE are single points on those structures. optB88-vdW is close kin to rev-vdW-DF2, so their agreement shows little, and RPBE has no dispersion, so it binds large fragments too weakly. A star marks what is adsorbed. Each fragment is alone in its cell on a clean face, where a film that grows is crowded and rough. Energies are electronic, with no zero-point energy unless they say so. The slab is Ir80, with its lowest 48 atoms held, in a cell of 1.19 nm² by 27.5 Å, with a dipole correction. Its k-mesh is 2×2 shifted for structures and 3×3 shifted for energies, which are extrapolated from a Gaussian smearing of 0.2 eV. Each energy had a search for lower electronic states. rev-vdW-DF2's also tested for a magnet, and the other methods have spin only where it found one. Wavenumbers are with the slab held still, so by the reduced mass the stretch of a bond to one of its atoms is too low, by up to about half where that atom is much the lighter. Reactants and products are each at their lowest found, and apart, from runs that aren't among those timed here. Atoms count as bonded within 1.22 times the sum of their covalent radii plus 0.1 Å, and hollows of different stacking aren't told apart.", "search": "The learned potential PET-MAD began 18 scans and 40 guesses with the bonds half made, and refined the lowest, which it also tried at 24 other places. Another learned potential climbed from 32 copies of the lowest tops. DFT tried 3 of the lowest paths, and a lower one may exist. Moves between sites and conformers are taken to be faster than the step. One calculator jumped between all these structures, which is the likely cause of any warning on its trajectory's energy.", "known_errors": ["Against 15 barriers of small molecules on Ru, Rh, Ir and NiAl, derived from measurements (three are those of functionals that match molecular beams, one of them RPBE), the mean absolute error was 0.41 eV (46% of the mean size) in rev-vdW-DF2, 0.50 (55%) in r²SCAN+rVV10, 0.35 (39%) in optB88-vdW and 0.16 (18%) in RPBE. On average rev-vdW-DF2 put the 7 from the gas 0.56 eV (77%) too low, the 5 splittings on the surface 0.29 eV (31%) too low and the 3 recombinations 0.28 eV (22%) too high. In rev-vdW-DF2, 29 differences between them of over 0.2 eV (0.87 on average) were 58% off, and 86% had the right sign. So rev-vdW-DF2 missed our pass mark (0.2 eV and 25%, with differences under 50% off and 85% right in sign). RPBE met it. Trends between faces are barely tested. No measured case had a halogen, a precursor or a large ligand, or was on Mo or a silicide.", "A random 162 steps were searched again on PET-MAD alone, about three times as hard and from another seed. In rev-vdW-DF2 its top was over 0.1 eV lower (about 14% of a typical barrier) in 24, and that much higher in 11. Only 10 of the lower ones were converged saddles that lead to the products, and those were at most 0.5 eV lower.", "As a test of the program alone, VASP made r²SCAN+rVV10 single points on the same structures for 1099 steps of smaller fragments without spin. Its barriers differed from our DFT code's by a mean 0.004 eV (0.6% of their mean size), and by at most 0.03."], "outcome": "The top is a saddle that was converged on DFT's forces, with a negative curvature along its mode. DFT relaxations from its two sides gave the structures before and after it. Those could stop at 0.05 eV/Å, so either may be a shelf and no true minimum.", "top_above_the_reactants_eV": {"rev-vdW-DF2": 0.34, "r²SCAN+rVV10": 0.3, "optB88-vdW": 0.42, "RPBE": 0.43, "range": "0.13 eV, 35% of their mean size (0.12 eV without RPBE)"}, "reaction_energy_eV": {"rev-vdW-DF2": -0.59, "r²SCAN+rVV10": -0.71, "optB88-vdW": -0.5, "RPBE": -0.44, "range": "0.27 eV, 48% of their mean size (0.21 eV without RPBE)", "signs": "agree"}, "rates": {"about": "By transition-state theory, at kT/h over the highest in free energy of the top and the two sides, with no tunnelling, diffusion or count of equivalent paths. Where two fragments meet, a constant is per site, and is to be multiplied by both coverages. The adsorbate's atoms vibrate harmonically on a rigid slab, with imaginary modes and those under 50 cm⁻¹ raised to that, which understates the entropy of what is loosely bound.", "°C": [200, 300, 400], "forward": {"rev-vdW-DF2_zero_point_change_to_the_top_eV": -0.11, "rev-vdW-DF2_prefactor_over_the_top_at_300_°C_per_s": "3.0e+12", "log10_rate_constant_per_s": {"rev-vdW-DF2": [9.9, 10.4, 10.8], "r²SCAN+rVV10": [10.3, 10.8, 11.1], "optB88-vdW": [9.0, 9.7, 10.2], "RPBE": [8.9, 9.6, 10.1], "range": [1.4, 1.2, 1.0], "range_without_RPBE": [1.3, 1.1, 0.9]}}, "backward": {"rev-vdW-DF2_zero_point_change_to_the_top_eV": 0.03, "rev-vdW-DF2_prefactor_over_the_top_at_300_°C_per_s": "8.2e+12", "log10_rate_constant_per_s": {"rev-vdW-DF2": [2.7, 4.5, 5.8], "r²SCAN+rVV10": [1.8, 3.8, 5.2], "optB88-vdW": [2.8, 4.6, 5.8], "RPBE": [3.3, 5.0, 6.2], "range": [1.5, 1.2, 1.0], "range_without_RPBE": [1.0, 0.8, 0.6]}}}, "in_rev-vdW-DF2": {"apart": {"cyclo[CH2CH2CH2CH2CH2CH]*": "C to 1 Ir", "cyclo[CH2CH2CH2CH2CHCH]*": "C to 1 Ir (×2); H to 1 Ir", "H*": "H to 2 Ir"}, "along_the_path": {"before": {"eV_against_the_top_on_the_structures_mesh": -0.16, "parting_C15–H17_Å": 1.17, "bonded": "C to 1 Ir; H to 1 Ir"}, "top": {"eV_against_the_top_on_the_structures_mesh": 0.0, "parting_C15–H17_Å": 1.48, "bonded": "C to 1 Ir (×2); H to 1 Ir"}, "after": {"eV_against_the_top_on_the_structures_mesh": -0.52, "parting_C15–H17_Å": 2.5, "bonded": "C to 1 Ir (×2); H to 2 Ir"}}, "at_the_top": {"bonds_to_the_slab_Å": {"C1–Ir(s)": [2.15], "C15–Ir(s)": [2.38], "H17–Ir(s)": [1.71]}, "own_bonds_Å": {"C1–C3": 1.53, "C3–C6": 1.52, "C6–C9": 1.54, "C9–C12": 1.53, "C1–C15": 1.5, "C12–C15": 1.53}, "bader_charge_e": 0.05, "bader_charges_e": {"C1": -0.1, "C3": 0.05, "C6": 0.02, "C9": 0.03, "C12": 0.05, "C15": -0.1}, "work_function_eV": {"clean": 5.81, "with_it": 4.76}, "d_band_centre_of_the_bonded_atoms_when_clean_eV": -2.02, "largest_move_of_a_slab_atom_Å": 0.08, "wavenumbers_cm-1": "789i 69 76 110 142 189 256 284 351 445 478 508 574 696 719 783 836 854 882 917 965 996 1004 1049 1063 1089 1116 1132 1186 1205 1243 1263 1291 1299 1320 1329 1355 1408 1418 1429 1785 2467 2842 2870 2883 2906 2960 2965 2970 2980 2983", "structure_Å": "C1 0.00 0.00 2.17; H2 0.28 -1.06 2.33; C3 0.81 0.92 3.08; H4 0.77 0.49 4.10; H5 1.87 0.93 2.78; C6 0.26 2.34 3.12; H7 0.86 2.98 3.79; H8 0.43 2.81 2.10; C9 -1.24 2.43 3.45; H10 -1.40 2.93 4.42; H11 -1.75 3.06 2.69; C12 -1.92 1.06 3.47; H13 -3.02 1.16 3.49; H14 -1.64 0.52 4.40; C15 -1.49 0.13 2.33; H16 -2.01 -0.83 2.40; H17 -2.06 1.13 1.40; Ir(s) 0.46 0.09 0.07; Ir(s) -2.27 0.08 0.08"}}, "run_times": ["a search for a fragment's poses with the learned potential PET-MAD (97 atoms): 487 s on 16 vCPUs (Intel Xeon).", "a search for a step's saddles with the learned potential PET-MAD (97 atoms): 1,402 s on 16 vCPUs (AMD EPYC).", "rev-vdW-DF2 search for a saddle and its ends in our DFT code, with the learned potential PET-MAD choosing the steps (97 atoms): 2,021 s on 16 vCPUs (Intel Xeon).", "rev-vdW-DF2 relaxation of a slab in our DFT code (80 atoms): 58 s on 16 vCPUs (Intel Xeon).", "rev-vdW-DF2 single point on a slab in our DFT code, with a search for lower electronic states, 3 runs (80 to 97 atoms): 70 to 650 s each on 16 vCPUs (AMD EPYC, Intel Xeon).", "r²SCAN+rVV10 single point on a slab in our DFT code, with a search for lower electronic states, 2 runs (80 to 97 atoms): 261 to 279 s each on 16 vCPUs (AMD EPYC).", "optB88-vdW single point on a slab in our DFT code, with a search for lower electronic states, 2 runs (80 to 97 atoms): 65 to 77 s each on 16 vCPUs (AMD EPYC).", "RPBE single point on a slab in our DFT code, with a search for lower electronic states, 2 runs (80 to 97 atoms): 49 to 151 s each on 16 vCPUs (AMD EPYC, Intel Xeon).", "searches for saddles and their ends with a learned potential, and not DFT (97 atoms): 12 s on one shared H100.", "rev-vdW-DF2 force constants of an adsorbate by finite differences in our DFT code, 3 runs (97 atoms): 763 to 1,513 s each on 16 vCPUs (AMD EPYC, Intel Xeon)."]}